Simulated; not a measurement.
{"title": "Selective deposition: a molecule's loss from a full layer of SiMe₂(NMe₂)₂ [bis(dimethylamino)dimethylsilane] on amorphous Ta₂O₅ with 4.7 OH per nm², by heat", "notation": "A star marks what is bound to the surface. Where an atom or a bond is called the face's, it may be the layer's.", "scope": "Only a few sorts of loss were searched, and “the by-product” is whatever leaves the layer. The molecule's going back as it came isn't among them. A step that takes a proton of the face's was tried only for a molecule with one nearby. No other isomer of what leaves was searched.", "series": [{"series": "Selective deposition: a molecule's loss from a layer of SiMe₂(NMe₂)₂ [bis(dimethylamino)dimethylsilane] on each surface, by heat", "what_changes": "the surface"}, {"series": "Selective deposition: a molecule's loss from a layer of each inhibitor on amorphous Ta₂O₅ with 4.7 OH per nm², by heat", "what_changes": "the inhibitor"}], "method": {"slab": "The slab was cut from a glass that the learned potential PET-MAD-S 1.6 quenched from the melt, and that r²SCAN+rVV10 relaxed to zero stress. Its lower part is held, and carries three split water molecules. That potential placed the water, and annealed the slab, and r²SCAN+rVV10 then chose among several forms. It carries a layer of SiC₄H₁₂N from SiMe₂(NMe₂)₂, held by Si–O bonds, in place of some of the face's H (SiMe₂(NMe₂)₂ + H* → SiC₄H₁₂N* + C₂H₇N), with 4 in the cell, or 3.1 per nm². Learned potentials proposed that packing, and it's full by our own criterion. For each sort of loss up to three molecules were tried, from the half that the potential finds better held (or the nearest pairs, for a disulfide), and the easiest is given. A weaker one may go sooner, and the last ones later. For this record DFT relaxed all but the 49 held atoms of the slab's 170 (Ta₂₄Si₄C₁₆H₅₆N₄O₆₆), in a periodic cell of 11.13 by 11.42 Å at 92° (1.27 nm²) that is 32.5 Å high.", "dft": "Plane-wave PAW DFT, with a cutoff of 540 eV (around which the plane waves fade out), the Γ point alone, Gaussian smearing of 0.01 eV and a dipole correction. Each gas is one molecule in a box, at the same cutoff. Structures were converged on r²SCAN+rVV10's own forces, to 0.03 eV/Å unless a doubt says otherwise, by our optimiser, in which a learned potential only chooses the next point. Each energy is then a single point with a search for lower electronic states, magnetic ones included. The values in HSE06-D3(BJ), optB88-vdW, rev-vdW-DF2 and ωB97M-V are such single points on r²SCAN+rVV10's structures, and not those methods' own minima or saddles.", "search_for_reactions": "The sorts of reaction were chosen by rule, from the molecule's groups and the face's sites. Each was searched with the potential PET-MAD (PET-MAD-S 1.6, learned from r²SCAN without spin), with D3(BJ) added, from many conformers at a few sites of each kind, by climbing from half-made bonds and by driving them. DFT followed the likeliest paths of the likeliest sorts, going by their tops and by how firmly their products are held. A product is its own path's, and a lower one may lie at another site. A saddle has a negative curvature in DFT, and was followed down on both sides. No barrier was searched for between the layer and a path's own start. A lower path, or another reaction altogether, may exist.", "warnings": "The optimiser's points go through the program's interface for dynamics, which can warn of a trajectory's energy whenever the search jumps to an unrelated structure. A real change of electronic state at a given structure shows against its single point, and is then listed as a doubt.", "states": "All of these are r²SCAN+rVV10's, unless a key names another method. An atom's number is its place in the cell, and a bonded neighbour is any atom within about 1.3 times the sum of the covalent radii, which at a saddle can be a mere contact. Energies count from the surface before the step, with any arriving gas far away. An imaginary wavenumber is from DFT's curvature along a direction that the optimiser's model gave, so its size is a lower limit. A slab's gap and edges are those of the whole thin slab at its k-points, surface states and underside included, so they aren't the material's own. Where a molecule has no bound empty level, its LUMO is a state of its box. The dipole is the whole cell's, and is positive where its positive end is on top. Lists of vibrations hold the other atoms still, and so can give a smaller imaginary one. Positions are those of the molecule and the atoms that hold it, with the vacuum along +z."}, "known_errors": ["This method's transition states missed our check against measurements: r²SCAN+rVV10 put 18 of 19, mostly of small molecules on silicon and metals, lower against the gas than experiments do, and was off by 0.38 eV on average (76% of their mean size, or 3.7 decades in a rate at 250 °C), and rev-vdW-DF2 by 0.30 eV (59%). A second check judged r²SCAN+rVV10's mean errors by pass marks that we fixed beforehand. Its measurements are mostly of small molecules, and its desorptions mostly of weakly bound ones, near 200 K. The 55 free-energy barriers to desorption from metals were 22% off, mostly too high, which passes, but is no better than guessing one value for all (rev-vdW-DF2 was 30% off, mostly too low, and misses). Without Au and Ag r²SCAN+rVV10's error is 32%, which would miss. The 31 on bare oxides and graphite were 18% off, which passes (rev-vdW-DF2 was 29% off, and misses). The 20 prefactors of desorption were 1.5 decades off, mostly too high, which only just passes, but is no better than guessing one value for all. The 16 free-energy barriers to a first reaction on metals were 26% off, mostly too low, which misses (rev-vdW-DF2 was 26% off, mostly too low, and misses). The 14 free-energy barriers to a layer's decomposition on metals were 51% off, mostly too high, which misses, and is no better than guessing one value for all (rev-vdW-DF2 was 50% off, and misses). The worst was four times too high, in a perfect layer that left its fragments no free site, and 3 more layers gave no value. The 10 chances that a precursor reacts at a collision were 4.2 decades off, too high in 8, which misses, and is no better than guessing one value for all (rev-vdW-DF2 was 4.0 decades off, too high in 8, and misses). About half of those references are our estimates from the dose that saturates a face, whereas the calculation is for its best site. The 12 chances that H₂ or CH₄ reacts at a collision with a metal were 1.6 decades off, too high in 12, which passes (rev-vdW-DF2 was 1.0 decades off, too high in 10, and passes). The 43 full layers' densities were 27% off, which misses. On metals the outcome was right for 42 of 43 molecules that react on heating, and 18 of 27 that leave whole, which misses. Another 5 of its slowest cases hadn't ended. No rate was checked for a precursor of Mo, Ru or Hf, on a native oxide, or for any precursor on a layer.", "Outside the rates, energies are electronic ones, extrapolated to no smearing, with no zero-point, thermal or entropy terms and no spin–orbit coupling. They hold for this slab and coverage, and the slab's size wasn't varied for this case.", "The layer is one small, perfect patch, and its neighbours' rearranging adds noise to every energy. A molecule beside a gap, a step or an earlier loss may go much sooner. One that has made further bonds to the face or to its neighbours, which this layer leaves out, may go much later.", "These are calculated steps on ideal slabs, and no forecast of whether or where a film grows, even where the methods agree. A rule that we built on such steps called 22 of 50 published cases of selective deposition rightly (44%), where always saying “no selectivity” gets 25.", "The Ta₂O₅ slab isn't in its lowest form. The values here count from the slab as it was prepared, unless they say otherwise."], "doubts": ["This is one patch of 1.3 nm² of one glass, whose sites differ from each other and from other patches'.", "Some of these results are doubtful; see the notes after them."], "reactions": [{"sort": "leaving with a proton of the face's", "equation": "C₄H₁₂NOSi* + H* → C₄H₁₃NOSi", "reacting_bonds": {"where_the_path's_search_began": "with the proton of an OH₂ bonded to one Ta, for the second molecule that was tried", "bonds_to_form": ["H96–O97"], "bonds_to_break": ["O95–H96"], "bonds_free_to_break_or_stay": ["O97–Ta83"]}, "outcome": "One saddle was found on the path.", "values": [{"quantity": "energy of the highest saddle, from the surface before it", "eV": {"r²SCAN+rVV10": 0.53, "HSE06-D3(BJ)": 0.62, "optB88-vdW": 0.58, "rev-vdW-DF2": 0.58, "ωB97M-V": 0.57}, "agreement": "The slab's 5 methods with dispersion agree on the sign, and span 0.09 eV, or 17% of r²SCAN+rVV10's value."}, {"quantity": "reaction energy with all the products on the surface, from the surface before it", "eV": {"r²SCAN+rVV10": 0.52, "HSE06-D3(BJ)": 0.6, "optB88-vdW": 0.55, "rev-vdW-DF2": 0.57, "ωB97M-V": 0.52}, "agreement": "The slab's 5 methods with dispersion agree on the sign, and span 0.08 eV, or 15% of r²SCAN+rVV10's value."}, {"quantity": "reaction energy with the by-product in the gas, from the surface before it", "eV": {"r²SCAN+rVV10": 2.19, "HSE06-D3(BJ)": 2.26, "optB88-vdW": 2.26, "rev-vdW-DF2": 1.91, "ωB97M-V": 2.36}, "agreement": "The slab's 5 methods with dispersion agree on the sign, and span 0.45 eV, or 21% of r²SCAN+rVV10's value."}, {"quantity": "desorption energy of the by-product, which includes the surface's relaxation afterwards, with no barrier searched for", "eV": {"r²SCAN+rVV10": 1.67, "HSE06-D3(BJ)": 1.67, "optB88-vdW": 1.71, "rev-vdW-DF2": 1.34, "ωB97M-V": 1.84}, "agreement": "The slab's 5 methods with dispersion agree on the sign, and span 0.50 eV, or 30% of r²SCAN+rVV10's value."}], "states": [{"state": "the path's start", "is": "a minimum", "energy_eV": 0.02, "lengths_Å": {"H96–O97": 3.0, "O95–H96": 1.01, "O97–Ta83": 1.92}}, {"state": "the saddle", "is": "a saddle", "energy_eV": 0.53, "lengths_Å": {"H96–O97": 1.12, "O95–H96": 1.35, "O97–Ta83": 2.11}, "angles_deg": {"O95–H96–O97": 174, "Ta83–O97–H96": 109}, "imaginary_wavenumber_per_cm": 214, "bonded_neighbours_Å": {"Ta83": "O70 1.91, O73 1.93, O84 1.93, O80 1.96, O64 2.08, O97 2.11", "O95": "H98 0.96, Ta76 2.11", "H96": "O97 1.12", "O97": "H96 1.12, Si99 1.69, Ta83 2.11"}, "bader_charges_e": {"Ta83": 3.07, "O95": -1.24, "H96": 0.65, "O97": -1.48}, "gap_eV": {"r²SCAN+rVV10": 2.19, "HSE06-D3(BJ)": 3.19}, "dipole_e_Å": 0.56}, {"state": "the path's end", "is": "a minimum", "energy_eV": 0.52, "lengths_Å": {"H96–O97": 1.04, "O95–H96": 1.54, "O97–Ta83": 2.16}, "bonded_neighbours_Å": {"Ta83": "O73 1.91, O70 1.91, O84 1.93, O80 1.95, O64 2.07, O97 2.16", "O95": "H98 0.96, Ta76 2.05", "H96": "O97 1.04", "O97": "H96 1.04, Si99 1.70, Ta83 2.16"}, "bader_charges_e": {"Ta83": 3.07, "O95": -1.25, "H96": 0.66, "O97": -1.48}, "gap_eV": {"r²SCAN+rVV10": 2.2, "HSE06-D3(BJ)": 3.2}, "dipole_e_Å": 0.58}, {"state": "the surface after the step", "is": "a minimum", "bonded_neighbours_Å": {"Ta83": "O73 1.84, O84 1.89, O80 1.91, O70 1.92, O64 2.06", "O95": "H98 0.96, Ta76 1.93"}, "bader_charges_e": {"Ta83": 2.99, "O95": -1.2}, "gap_eV": {"r²SCAN+rVV10": 1.87, "HSE06-D3(BJ)": 2.86}, "band_edges_from_the_vacuum_eV": {"r²SCAN+rVV10": {"highest_filled": -4.82, "lowest_empty": -2.95}, "HSE06-D3(BJ)": {"highest_filled": -5.47, "lowest_empty": -2.61}}, "dipole_e_Å": 0.36}, {"state": "the leaving gas", "is": "a molecule of SiC₄H₁₃NO", "lengths_Å": {"H96–O97": 0.96}, "bonded_neighbours_Å": {"H96": "O97 0.96", "O97": "H96 0.96, Si99 1.65"}, "bader_charges_e": {"H96": 0.58, "O97": -1.43}, "homo_lumo_gap_eV": {"r²SCAN+rVV10": 4.88, "HSE06-D3(BJ)": 5.27}}], "vibrations_at_its_top": {"method": "r²SCAN+rVV10, harmonic, with imaginary wavenumbers written as negative", "moving_atoms": "C4H14NO2SiTa", "zero_point_energy_less_the_reactants_eV": -0.1, "wavenumbers_per_cm": [3792, 3149, 3147, 3113, 3100, 3093, 3092, 3038, 3020, 3016, 2988, 2954, 2948, 1519, 1496, 1481, 1476, 1468, 1462, 1451, 1445, 1440, 1437, 1435, 1333, 1327, 1276, 1274, 1251, 1200, 1158, 1115, 1092, 1009, 858, 840, 819, 788, 741, 723, 715, 705, 619, 528, 431, 385, 374, 355, 302, 287, 270, 264, 255, 251, 244, 227, 210, 204, 183, 178, 165, 152, 133, 109, 96, 91, 78, 68, -146]}, "positions_Å": {"the saddle": "O64 5.63 7.17 15.26; O70 2.85 10.01 14.98; O73 4.87 9.01 13.34; Ta76 1.76 5.89 13.94; O80 3.02 7.24 14.17; Ta83 4.12 8.59 15.07; O84 5.30 9.68 16.14; O95 2.48 5.37 15.85; H96 2.93 6.54 16.35; O97 3.25 7.55 16.70; H98 3.15 4.68 15.91; Si99 3.08 7.71 18.37; C100 3.64 9.42 18.79; H101 4.72 9.54 18.73; H102 3.20 10.16 18.12; H103 3.31 9.64 19.80; C104 1.29 7.50 18.82; H105 1.13 7.15 19.84; H106 0.81 6.81 18.13; H107 0.78 8.46 18.72; C108 3.63 5.39 19.91; N109 4.05 6.48 19.06; C110 5.39 6.32 18.52; H111 4.29 5.30 20.78; H112 2.61 5.55 20.27; H113 3.65 4.42 19.38; H114 6.11 6.11 19.32; H115 5.71 7.22 18.00; H116 5.44 5.49 17.80", "the surface after the step": "O64 5.60 7.18 15.31; O70 2.85 10.02 14.91; O73 4.85 8.92 13.29; Ta76 1.80 5.82 14.21; O80 2.86 7.25 14.91; Ta83 4.17 8.63 14.98; O84 5.17 9.69 16.20; O95 2.59 4.75 15.61; H98 3.09 3.94 15.51"}}], "rates": {"about": "Rates are by transition-state theory, from each named method's energies on r²SCAN+rVV10's structures, with a value for each temperature. The spread is the range of the methods' logarithms. rev-vdW-DF2 and optB88-vdW are close kin, so their agreement shows little. Gases are ideal, with their translation, rigid rotation, symmetry number and spin. Calculated vibrations are r²SCAN+rVV10's harmonic ones, of the whole molecule and of the surface's light atoms that it engages. A small imaginary one counts as real, and any under 50 cm⁻¹ is raised to that. Every site is taken to cover 0.2 nm², to match the calculated one, to ignore its neighbours and to trap each molecule that strikes it while it's empty. Desorption follows from that by detailed balance. “At once” marks a constant over kT/h, about 10¹³ s⁻¹, where this theory fails and no spread is given. A reaction's rate is how fast an unreacted site is converted for good, if that were its only reaction. A layer's group that leaves as a molecule counts as lost only once it's in the gas. Tunnelling, other conformers and a weakly bound molecule's free gliding are left out, so the spread isn't the whole error. These are single steps on an ideal face, and not rates of growth.", "celsius": [150, 250, 350, 450], "reactions": [{"equation": "C₄H₁₂NOSi* + H* → C₄H₁₃NOSi", "vibrations": "calculated", "over_its_transition_state": {"log10_prefactor_per_second_at_250_C": 13.1, "arrhenius_activation_energy_eV_at_250_C": {"r²SCAN+rVV10": 0.45, "rev-vdW-DF2": 0.5, "optB88-vdW": 0.49, "HSE06-D3(BJ)": 0.54, "ωB97M-V": 0.48}, "log10_rate_constant_per_second": {"r²SCAN+rVV10": [7.8, 8.8, 9.5, 10.0], "rev-vdW-DF2": [7.2, 8.3, 9.1, 9.7], "optB88-vdW": [7.3, 8.4, 9.2, 9.7], "HSE06-D3(BJ)": [6.8, 8.0, 8.8, 9.4], "ωB97M-V": [7.4, 8.5, 9.2, 9.8], "spread": [1.0, 0.8, 0.7, 0.6]}}, "log10_reverse_rate_constant_per_second": {"r²SCAN+rVV10": ["at once", 12.9, 12.8, 12.8], "rev-vdW-DF2": [12.9, 12.8, 12.8, 12.8], "optB88-vdW": [12.8, 12.7, 12.7, 12.7], "HSE06-D3(BJ)": [12.8, 12.8, 12.7, 12.7], "ωB97M-V": [12.5, 12.5, 12.5, 12.5], "spread": [null, 0.4, 0.3, 0.3]}, "desorption_of_its_by_product": {"log10_prefactor_per_second_at_250_C": 19.8, "arrhenius_activation_energy_eV_at_250_C": {"r²SCAN+rVV10": 1.58, "rev-vdW-DF2": 1.25, "optB88-vdW": 1.62, "HSE06-D3(BJ)": 1.57, "ωB97M-V": 1.75}, "log10_rate_constant_per_second": {"r²SCAN+rVV10": [1.0, 4.6, 7.0, 8.8], "rev-vdW-DF2": [4.9, 7.8, 9.7, 11.1], "optB88-vdW": [0.5, 4.2, 6.7, 8.5], "HSE06-D3(BJ)": [1.0, 4.6, 7.1, 8.8], "ωB97M-V": [-1.0, 3.0, 5.7, 7.6], "spread": [5.9, 4.8, 4.0, 3.5]}}, "log10_rate_per_site_per_second": {"r²SCAN+rVV10": [-4.2, 0.6, 3.7, 6.0], "rev-vdW-DF2": [-0.8, 3.2, 6.0, 8.0], "optB88-vdW": [-5.0, -0.1, 3.2, 5.5], "HSE06-D3(BJ)": [-5.0, -0.1, 3.2, 5.5], "ωB97M-V": [-6.2, -1.1, 2.4, 4.8], "spread": [5.4, 4.3, 3.6, 3.2]}}]}, "notes_on_the_results": {"doubts": ["The step C₄H₁₂NOSi* + H* → C₄H₁₃NOSi uses up a cell's 2 remaining acidic H, so by itself it can take at most 2 of its 4 molecules, and only thins the layer.", "The layer is crowded, in that its weakest molecule gains 0.8 eV less than a lone one in r²SCAN+rVV10. Any one molecule's loss can relieve that, so a fast loss may only thin the layer."]}, "run_times": ["r²SCAN+rVV10 relaxation, with the learned potential PET-MAD choosing the steps, 2 runs (150 to 170 atoms): 216 to 299 s each on 16 vCPUs (AMD EPYC).", "r²SCAN+rVV10 single point, with a search for lower electronic states, 6 runs (150 to 170 atoms): 168 to 238 s each on 16 vCPUs (AMD EPYC, Intel Xeon).", "search for the step's paths with the learned potential PET-MAD and D3(BJ) (170 atoms): 3,577 s on 32 vCPUs (Intel Xeon).", "r²SCAN+rVV10 search for saddles and their ends in the DFT code, with the learned potential PET-MAD choosing the steps (170 atoms): 1,411 s on 16 vCPUs (AMD EPYC).", "r²SCAN+rVV10 relaxation of a molecule in the DFT code, with the learned potential PET-MAD choosing the steps (20 atoms): 40 s on 8 vCPUs (AMD EPYC).", "r²SCAN+rVV10 single point of a molecule in the DFT code, with a search for lower electronic states (20 atoms): 63 s on 8 vCPUs (Intel Xeon).", "rev-vdW-DF2 single point of a molecule in the DFT code, with a search for lower electronic states (20 atoms): 43 s on 8 vCPUs (Intel Xeon).", "optB88-vdW single point of a molecule in the DFT code, with a search for lower electronic states (20 atoms): 45 s on 8 vCPUs (Intel Xeon).", "HSE06-D3(BJ) single point of a molecule in the DFT code, with a search for lower electronic states (20 atoms): 10 s on one H200.", "ωB97M-V single point of a molecule in the DFT code, with a search for lower electronic states (20 atoms): 13 s on one H200.", "rev-vdW-DF2 single point, with a search for lower electronic states (170 atoms): 119 s on 16 vCPUs (AMD EPYC).", "optB88-vdW single point, with a search for lower electronic states (170 atoms): 86 s on 16 vCPUs (AMD EPYC).", "HSE06-D3(BJ) single point, with a search for lower electronic states (170 atoms): 27 s on one H200.", "ωB97M-V single point, with a search for lower electronic states (170 atoms): 48 s on one H200.", "rev-vdW-DF2 single points on 3 structures in the DFT code, with a search for lower electronic states (170 atoms): 232 s on 16 vCPUs (AMD EPYC).", "optB88-vdW single points on 3 structures in the DFT code, with a search for lower electronic states (170 atoms): 231 s on 16 vCPUs (AMD EPYC).", "HSE06-D3(BJ) single points on 3 structures in the DFT code, with a search for lower electronic states (170 atoms): 59 s on one H200.", "ωB97M-V single points on 3 structures in the DFT code, with a search for lower electronic states (170 atoms): 156 s on one H200.", "r²SCAN+rVV10 force constants by finite differences in the DFT code, 9 runs (150 to 170 atoms): 321 to 1,922 s each on 16 vCPUs (AMD EPYC, Intel Xeon).", "r²SCAN+rVV10 force constants by finite differences in the DFT code (20 atoms): 1,253 s on 8 vCPUs (Intel Xeon)."]}